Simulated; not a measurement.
{"formula": "Ba2Mg2P3", "space_group": "C2/m", "property": "effective masses", "method": {"name": "r²SCAN+rVV10 without spin–orbit coupling or phonons, as the bare bands' conductivity masses, averaged over each edge's carriers at 300 K", "program": "The DFT code and BoltzTraP2 26.3.1", "known_error": "In our tests against HSE06 with spin–orbit coupling, r²SCAN's mean masses were 8% off for the electrons of 12 semiconductors and 13% off for the holes of nine, which were mostly too light."}, "notes": ["A carrier's mass is the harmonic mean over directions.", "The distance to the next band is the least at one k-point, among the states within 0.1 eV of the edge.", "Coordinates of k are in the reciprocal axes of the conventional cell."], "caution": "The crystal's structure or ground state is in some doubt; see the notes after the results.", "values": {"electron_mass_mₑ": 0.63, "electron_masses_by_direction_mₑ": {"along b": 0.28, "at 7° from the normal to the bc plane": 1.1, "at 7° from c": 3.0}, "electron_density_of_states_mass_mₑ": 1.4, "effective_density_of_conduction_states_at_300_K_per_cm3": 4.2e+19, "conduction_bottom_at": "near k = (0.8, 0, −0.2)", "distance_to_the_next_conduction_band_eV": 0.29, "hole_mass_mₑ": 0.89, "hole_masses_by_direction_mₑ": {"along b": 0.42, "normal to the ab plane": 1.1, "along a": 11}, "hole_density_of_states_mass_mₑ": 1.4, "effective_density_of_valence_states_at_300_K_per_cm3": 4.3e+19, "valence_top_at": "zone-boundary point k = (1, 0, 0)", "distance_to_the_next_valence_band_eV": 0.52}, "structure": {"cell": {"a": 16.859, "b": 4.404, "c": 12.361, "beta": 126.41}, "sites": [["Ba", "4i", 0.1146, 0, 0.4621], ["Ba", "4i", 0.2272, 0, 0.8285], ["Mg", "4i", 0.0859, 0, 0.1501], ["Mg", "4i", 0.4644, 0, 0.1821], ["P", "4i", 0.1073, 0, 0.9564], ["P", "4i", 0.3529, 0, 0.7095], ["P", "4i", 0.4385, 0, 0.3881]], "relaxed_in": "r²SCAN+rVV10", "starting_structure": "a calculated one from the Alexandria database"}, "ground_state": {"method": "r²SCAN+rVV10", "program": "dft", "energy_above_hull_meV_per_atom": 11, "magnetic_order": "none"}, "notes_on_the_results": {"notes": ["The remaining notes are on the crystal's structure and ground state.", "At its size, the gap in r²SCAN+rVV10 is typically 20 to 40% too narrow, by our tests, and can be under half the real one."]}, "run_times": {"this_property": ["r²SCAN+rVV10 single point with band energies, 7 runs (14 atoms, 81 k-points): from 5 s (bands at 1 k-point) to 34 s (bands at 320 k-points) on 16 vCPUs (AMD EPYC), summing to 1.9 min.", "BoltzTraP2, band interpolation and Boltzmann transport (14 atoms, 3 bands, 703 irreducible k-points): 28 s on 4 vCPUs (AMD EPYC).", "Together these used 33 vCPU-minutes."]}}